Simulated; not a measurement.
{"material": "amorphous Hf₉₁Zr₉ oxynitride with 7% N", "nominal_atomic_percent": {"Hf": 31.03, "N": 4.61, "O": 61.29, "Zr": 3.07}, "how_its_cells_were_made": "The learned potential PET-MAD-S 1.6 cooled 6 melts of about 99 atoms (starting temperature 4300 to 4500 K) at 94 to 300 K/ps, with its pressure corrected to DFT's, to 45% of their starting temperature, and then to 300 K in a few ps. VASP, in r²SCAN+rVV10 without spin, then relaxed each glass's atoms and volume at 0 K. Springs kept the hot anions from pairing. So fast a quench leaves more disorder than a real glass has, and the composition may really crystallise or unmix.", "cell": "Number 2 of 6. One cell's values scatter about the glass's.", "atoms_in_the_cell": {"Hf": 30, "N": 4, "O": 60, "Zr": 3}, "structure": {"method": "A learned potential's quench, last relaxed in r²SCAN+rVV10 by our DFT code.", "cubic_cell_side_angstrom": 10.5, "positions_angstrom": {"Hf": [[6.82, 9.68, 4.25], [8.03, 2.69, 8.3], [9.33, 9.78, 9.88], [4.56, 7.37, 6.17], [4.38, 6.82, 9.37], [2.63, 1.73, 6.65], [1.99, 6.44, 3.37], [8.4, 2.08, 3.02], [9.54, 8.94, 2.73], [0.64, 2.35, 8.92], [6.37, 4.32, 0.52], [1.87, 9.58, 4.48], [1.13, 7.39, 10.46], [2.92, 4.34, 0.91], [4.79, 3.58, 8.29], [8.31, 6.35, 9.47], [9.39, 7.6, 6.03], [10.05, 4.19, 1.05], [3.76, 9.07, 1.99], [6.67, 9.58, 7.72], [1.66, 8.42, 7.5], [2.13, 5.19, 6.46], [6.73, 8.28, 0.98], [4.31, 1.76, 2.65], [1.18, 1.12, 1.51], [3.42, 0.02, 9.39], [7.89, 5.74, 3.19], [7.09, 5.1, 6.55], [5.92, 2.1, 5.48], [9.85, 4.07, 5.1]], "N": [[3.38, 5.96, 5.05], [9.15, 4.13, 3.1], [7.96, 10.04, 1.11], [6.36, 3.15, 7.12]], "O": [[3.02, 6.71, 7.6], [2.71, 8.51, 9.29], [4.43, 1.07, 6.3], [1.33, 3.29, 0.07], [9.33, 2.16, 4.88], [6.05, 6.31, 5.07], [8.2, 6.67, 7.44], [6.79, 3.93, 4.65], [6.32, 1.16, 3.61], [8.24, 7.38, 1.98], [5.01, 0.38, 1.26], [10.21, 5.95, 10.08], [3.55, 5.46, 2.46], [7.73, 8.43, 9.48], [8.75, 5.81, 5.1], [5.87, 8.98, 5.83], [7.86, 0.61, 9.03], [8.83, 3.95, 6.86], [2.18, 7.8, 1.61], [3.24, 2.09, 8.86], [1.09, 4.92, 4.71], [0.42, 7.81, 3.84], [9.49, 3.18, 9.67], [9.74, 1.47, 7.62], [7.24, 2.57, 1.43], [6.13, 5.36, 2.38], [9.95, 2.12, 1.77], [0.67, 10.26, 2.87], [1.13, 3.35, 7.16], [4.56, 4.75, 9.96], [7.42, 4.65, 8.95], [3.53, 3.68, 6.74], [0.1, 8.46, 8.88], [1.99, 0.17, 7.91], [0.32, 9.24, 5.96], [7.28, 0.62, 6.09], [5.78, 8.77, 2.78], [6.19, 2.66, 9.64], [2.58, 5.99, 10.17], [1.08, 5.27, 1.83], [10.25, 8.66, 0.85], [1.38, 0.95, 5.33], [4.37, 2.94, 4.28], [8.27, 8.23, 4.36], [6.39, 6.49, 10.37], [2.63, 10.43, 0.7], [4.71, 3.32, 1.43], [3.02, 8.88, 6.1], [5.4, 0.04, 9.08], [8.25, 5.09, 0.9], [2.46, 2.5, 2.18], [4.73, 8.25, 0.38], [5.29, 5.61, 7.56], [8.73, 0.06, 3.8], [3.19, 8.16, 3.73], [5.28, 8.12, 8.04], [0.63, 6.73, 6.72], [8.59, 9.25, 6.99], [3.3, 0.14, 3.35], [0.31, 0.71, 10.13]], "Zr": [[9.54, 0.43, 5.97], [6.62, 0.96, 0.24], [4.86, 4.92, 3.98]]}}, "density": {"method": "The volume that VASP's r²SCAN+rVV10 gave after the learned potential's quench.", "known_error": "It was 4% from the measured density (root mean square) in 45 oxide glasses and dense films.", "g_per_cm3": 9.53}, "thermal_conductivity": {"method": "Calculated by the harmonic theory of Allen and Feldman, in r²SCAN+rVV10 without spin, by our plane-wave PAW DFT code. That relaxed the cell's atoms again at its volume, to 0.003 eV/Å, and found its force constants by perturbation theory, at 500 eV and Γ. They were interpolated to 4×4×4 wavevectors, with the long-ranged forces of the Born charges. A mode's diffusivity sums its couplings to the others by the heat flux, and we gave that sum's delta function a Gaussian's standard deviation of 1.2 meV, which is four spacings of the lower half of the modes. The modes have Bose–Einstein statistics, and the structure is frozen at every temperature. Anharmonicity, the long free paths of sound waves, any electrons' heat and a film's interfaces are left out.", "known_error": "It usually reads low, and it failed its check on films. For about 55 bulk oxide glasses at room temperature, it gave a median 0.8 of the measured value, and 0.65 to 1.1 for eight in ten. About a quarter of those were measured as diffusivities, which we multiplied by our own heat capacities. For 19 oxide and nitride films the median was 0.8 too, but that range was 0.5 to 1.6, and it predicted the changes between one laboratory's films no better than assuming none. In–Zn and In–Ga–Zn oxides read 0.45 to 0.75, and no oxide of Hf or Zr could be checked. Other temperatures are nearly unchecked, and the cold values can be much lower still, as Si₃N₄'s was at 100 K.", "cautions": ["Some of these results are doubtful; see the notes after them."], "at_300_k_w_per_m_k": 0.955, "along_x_y_and_z_at_300_k_w_per_m_k": [0.986, 0.973, 0.905], "by_temperature_w_per_m_k": {"100 K": 0.469, "150 K": 0.644, "200 K": 0.781, "250 K": 0.882, "300 K": 0.955, "400 K": 1.05, "500 K": 1.1, "600 K": 1.13}, "notes_on_the_results": {"cautions": ["In this cell, some interpolated modes away from Γ are imaginary, and are left out.", "In this cell, halving or doubling the Gaussian changes the value at 100 K by 11%."]}}, "dielectric_response": {"method": "Perturbation theory in r²SCAN+rVV10 by our DFT code, on a shifted 2×2×2 mesh, with the ions' part from the harmonic modes at Γ. One soft mode can dominate that part in a cell.", "known_error": "These weren't themselves checked against measurements. In 356 oxide cells both constants were a median 2% above those of a method in VASP, whose static constant erred by about 25% against measured oxides. That one was 1.6 to 1.8 times too high for five of nine films with much La or Zr, and only 0.4 to 0.6 of the four highest measured constants, those of Nb₂O₅, SrTa₂O₆, LaLuO₃ and a bismuth borate.", "electronic_dielectric_constant": 4.76, "static_dielectric_constant": 25.3, "mean_born_charges_e": {"Hf": 5.03, "N": -3.12, "O": -2.56, "Zr": 5.01}}, "notes_on_the_results": {"remarks": ["2 of the 6 melts showed Bragg peaks at first, and ended amorphous only when cooled again, faster."]}, "run_times": ["r²SCAN+rVV10 relaxation, perturbation theory with a field and Allen–Feldman sums in our DFT code (97 atoms): 741 s on 16 vCPUs (AMD EPYC)."]}